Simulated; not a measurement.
{"formula": "SrZnMnSe3", "space_group": "Cmcm", "property": "band gap", "method": {"name": "HSE06, without phonons or spin–orbit coupling", "program": "dft", "known_error": "In our tests on eight chalcogenides of divalent manganese, HSE06 missed the measured gap by 0.3 eV on average, and was about 1 eV too narrow in the one oxide."}, "notes": ["Whether the gap is direct is judged in the zone of the magnetic cell, which is twice as large as the crystal's primitive cell and folds its bands.", "Excitations within a partly filled d shell can absorb light far below this gap.", "The remaining notes are on the crystal's structure and ground state.", "r²SCAN can choose the wrong magnetic order, or give one to a crystal that really has none."], "values": {"band_gap_eV": 2.63, "gap_type": "direct", "least_direct_gap_eV": 2.63}, "structure": {"cell": {"a": 4.03, "b": 13.583, "c": 10.406}, "sites": [["Sr", "4c", 0, 0.2429, 0.25], ["Zn", "4c", 0, 0.5263, 0.25], ["Mn", "4a", 0, 0, 0], ["Se", "4c", 0, 0.9203, 0.25], ["Se", "8f", 0, 0.3688, 0.5616]], "relaxed_in": "r²SCAN", "starting_structure": "a calculated one from the Open Quantum Materials Database"}, "ground_state": {"method": "r²SCAN", "program": "dft", "energy_above_hull_meV_per_atom": 86, "band_gap_eV": 1.84, "magnetic_order": "antiferromagnetic"}, "run_times": {"this_property": ["HSE06 single point with band energies (24 atoms, 12 k-points, bands at 6 k-points, spin-polarised): 44 s on 32 vCPUs (AMD EPYC)."]}}